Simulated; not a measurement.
{"formula": "MgMn2FeC", "space_group": "P4/mmm", "property": "electric field gradients and quadrupole couplings", "method": {"name": "r²SCAN", "program": "dft", "known_error": "In our tests on 74 crystals, none a known magnet or with a U, 83 quadrupole couplings lay typically 10% from the measured ones, but small ones can be far off, and in four salts with nearly degenerate d orbitals Fe's Mössbauer splittings were mostly 1.6 to 3 times too large."}, "notes": ["The gradients are for atoms at rest. Vzz is the tensor's principal value of largest size. A coupling is the size of eQVzz/h, for the isotope's tabulated quadrupole moment Q (Stone, IAEA, INDC(NDS)-0833, 2021).", "The remaining notes are on the crystal's structure and ground state.", "r²SCAN puts the magnetic metals Cr, Fe and Co too low in energy beside many of their compounds, so one that has been made can seem unstable, most of all where that element is among its competing phases.", "A non-collinear magnetic order, of which none was calculated, may be lower.", "r²SCAN can give a metal moments that are too large, or that the real one lacks, and can choose the wrong order.", "r²SCAN's large moments on Mn made several metals' volumes over 5% too large in our tests."], "caution": "Some of these results are doubtful; see the notes after them.", "values": {"sites": {"Mg": {"Vzz_1e21_V_per_m2": -0.16, "asymmetry": 0.14, "isotope": "25Mg", "quadrupole_coupling_size_MHz": 0.763, "highest_NQR_line_MHz": 0.228}, "Mn": {"Vzz_1e21_V_per_m2": -9.59, "asymmetry": 0.14, "Vzz_axis": "at right angles to c (towards a neighbouring C)", "isotope": "55Mn", "quadrupole_coupling_size_MHz": 76.5, "highest_NQR_line_MHz": 22.9}, "Fe": {"Vzz_1e21_V_per_m2": -8.56, "asymmetry": 0.16}, "C": {"Vzz_1e21_V_per_m2": -0.52, "asymmetry": 0.85}}}, "structure": {"cell": {"a": 4.051, "c": 3.861}, "sites": [["Mg", "1a", 0, 0, 0], ["Mn", "2e", 0, 0.5, 0.5], ["Fe", "1c", 0.5, 0.5, 0], ["C", "1d", 0.5, 0.5, 0.5]], "relaxed_in": "r²SCAN", "starting_structure": "a calculated one from the Alexandria database"}, "ground_state": {"method": "r²SCAN", "program": "dft", "energy_above_hull_meV_per_atom": 53, "magnetic_order": "antiferromagnetic"}, "notes_on_the_results": {"notes": ["Among the atoms of Mn, Vzz lies along 2 different directions.", "By Löwdin's projections, Mn's d orbitals hold 5.73 electrons, and dxy + dx²−y² − (dxz + dyz)/2 − dz² is +0.01, with z along the axis of Vzz. These counts move charge from anions to cations, so they compare only between sites with like neighbours, and to about 0.03 electron. A positive imbalance makes Vzz more positive, but uneven p orbitals, which aren't counted, often outweigh it.", "At Mg, Fe and C, a coarser mesh of k-points may change the gradient by up to a quarter, or by 0.04 × 10²¹ V/m² where it is small.", "The gradients are those of the magnetic state, whose order, uneven filling of the orbitals or slight distortion can give a site a gradient or an asymmetry that the structure's symmetry forbids. Where it makes a site's atoms differ, the largest is given. Vzz runs from −0.52 to −0.33 at C. An NQR line leaves out the hyperfine field of that order, which would split it.", "Where the asymmetry is near 1, Vzz's sign and axis say little.", "The remaining notes are on the crystal's structure and ground state.", "In its magnetic order, a distortion strains the crystal by up to 0.9% and shifts atoms by up to 0.05 Å, which is averaged out in the structure that is given."]}, "run_times": {"this_property": ["r²SCAN single point with electric field gradients, 2 runs (20 atoms, spin-polarised): 2.1 min (405 k-points) and 2.3 min (768 k-points) on 16 vCPUs.", "r²SCAN single point (20 atoms, 405 k-points, spin-polarised): 1.7 min on 16 vCPUs (AMD EPYC).", "Together these used 98 vCPU-minutes."]}}